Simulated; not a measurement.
{"material": "Ta(110) on HfO₂(110) (polar orthorhombic hafnia structure)", "family": "metal films on oxides and halides", "design": {"metal": "Ta(110)", "substrate": "o-HfO2(110)"}, "interface": "Ta(110) on HfO₂(110) (polar orthorhombic hafnia structure)", "metal_structure": "bcc", "model": "A clean film on a clean face, at 0 K. It is strained to a common cell with at least six of its atoms to a layer, and never to a smaller one or a multiple of that, even where the two lattices match, so it usually meets the face at many different sites. The work of adhesion is the work to part them, or twice the metal's surface energy if that is less. The contact angle follows from it by the Young–Dupré equation.", "method": "r²SCAN+rVV10 with PAW at 450 eV, in the DFT code. The learned potential PET-MAD searched for the face's reconstruction and the film's placing, and DFT relaxed the lowest that it found, with the ceramic's lower half held and the film's outer layers rigid. There is no dipole correction. Each material's crystal and surface energy, and an insulator's band edges, were calculated once beforehand, and aren't among this design's timed runs.", "check_against_measurements": {"summary": "The work of adhesion was compared with published wetting, mostly read at second hand (Harding 1970, Ogino 1973, Li 1992, Gladkikh 2015, and others). Nearly all is of liquid drops, whose works were divided by 0.78, the median ratio of the liquids' measured tensions to the calculated surface energies. On 46 pairs, changes were 0.73 J/m² off, against 0.84 for predicting none, but changes of substrate alone were no better than predicting none, and Fe, Co and Ni on silica came out about 1 J/m² too low. So the least change is supported only for a change of metal. A single contact angle, fitted to all pairs, does better, at 0.60. Pairs that reacted in the laboratory were left out, though some are allowed here, such as Ti on MgO. The angle was not scored, and the height and the barrier are unchecked. Three pairs that were found later, on Y₂O₃ and BaTiO₃, were missed by 0.4 to 0.6 J/m², and leave those figures nearly as they are. Only 16 of the listed crystals were compared, so the rest are unchecked, as are films of Sb, Bi and compounds.", "properties": {"work of adhesion": {"bar": "missed, with an error in a change of 0.73 J/m² where at most 0.45 was allowed, and 73% of signs right where 80% were needed", "least_change_taken_as_resolved": "0.8 J/m²"}}, "failed": {"a work of adhesion's change between two substrates": "an error in a change of 0.68 J/m², against a bar of 0.45 and 0.60 for predicting no change"}}, "known_limit": "The work to part is the strained film's, while the metal's surface energy is the unstrained one. The contact angle, the cap on the work of adhesion and any interface energy therefore mix the two, and may be biased where the strain changes the film's area by over 5%, as it does in this cell. The size of that bias wasn't calculated.", "work_of_adhesion_J_per_m2": 2.35, "work_to_part_J_per_m2": 2.35, "work_to_part_before_sides_relax_J_per_m2": 3.66, "work_to_part_by_PET_MAD_J_per_m2": 2.08, "contact_angle_degrees": 100, "metal_surface_energy_J_per_m2": 2.86, "ceramic_surface_energy_mean_of_both_faces_J_per_m2": 2.02, "first_layer_above_highest_ceramic_atom_angstrom": 1.65, "first_layer_to_nearest_ceramic_atom": {"Ta–O": {"least_angstrom": 2.0, "mean_angstrom": 2.49}, "Ta–Hf": {"least_angstrom": 2.84, "mean_angstrom": 3.12}}, "in_the_top_angstrom_of_a_cell_of_the_bare_face": "4 O and 2 Hf", "area_angstrom2": 73.1, "film_principal_strains": [0.0369, 0.0206], "angle_as_laid_between_film_shortest_in_plane_bond_and_face_shortest_repeat_degrees": 16.0, "k_mesh": [3, 3, 1], "electron_barrier_with_HSE06_edges_eV": 2.08, "ceramic_HSE06_gap_on_its_mesh_eV": 6.14, "barrier_range_over_the_middle_atoms_eV": 0.96, "barrier_definition": "The bulk's HSE06 conduction edge, lined up on the electrostatic potential at the slab's middle atoms, less the slab's r²SCAN+rVV10 Fermi level. The range is the span of those atoms' line-ups. That span is between single sites of a thin, relaxed slab, and isn't the mean's error. In 173 test designs the innermost atoms alone moved the mean by at most about 0.25 eV.", "bulk_HSE06_and_r2SCAN_edges_seconds_on_16_CPUs": 103, "crystals": ["HfO₂ is indexed in Pca21, with a = 5.230 Å, b = 5.018 Å, c = 5.045 Å, as DFT relaxed it. It started from the Materials Project's entry mp-685097, which PET-MAD relaxed first."], "structure_relaxed_by_PET_MAD": {"cell_angstrom": [[-7.248, 5.045, 0.0], [-7.248, -5.045, 0.0], [0.0, 0.0, 29.554]], "elements": ["O", "O", "O", "O", "O", "O", "Hf", "Hf", "Hf", "Hf", "O", "O", "O", "O", "Hf", "Hf", "Hf", "Hf", "O", "O", "O", "O", "O", "O", "O", "O", "O", "O", "O", "O", "Hf", "Hf", "Hf", "Hf", "O", "O", "O", "O", "Hf", "Hf", "Hf", "Hf", "O", "O", "O", "O", "O", "O", "O", "O", "O", "O", "O", "O", "Hf", "Hf", "Hf", "Hf", "O", "O", "O", "O", "Hf", "Hf", "Hf", "Hf", "O", "O", "O", "O", "O", "O", "Ta", "Ta", "Ta", "Ta", "Ta", "Ta", "Ta", "Ta", "Ta", "Ta", "Ta", "Ta", "Ta", "Ta", "Ta", "Ta", "Ta", "Ta", "Ta", "Ta", "Ta", "Ta", "Ta", "Ta", "Ta", "Ta", "Ta", "Ta", "Ta", "Ta", "Ta", "Ta", "Ta", "Ta", "Ta", "Ta"], "positions_angstrom": [[-2.454, 1.201, 5.5], [-9.702, 1.201, 5.5], [-6.848, 3.395, 5.515], [-6.848, -1.65, 5.515], [-9.609, -1.231, 5.672], [-2.361, -1.231, 5.672], [-4.039, 0.007, 5.947], [-11.287, 0.007, 5.947], [-0.706, -0.073, 5.973], [-7.954, -0.073, 5.973], [-5.944, 0.827, 6.04], [-13.192, 0.827, 6.04], [-11.689, -1.812, 6.796], [-4.441, -1.812, 6.796], [-9.733, -2.536, 7.228], [-9.733, 2.509, 7.228], [-6.286, 2.542, 7.247], [-6.286, -2.503, 7.247], [-8.044, -3.778, 7.596], [-8.044, 1.267, 7.596], [-3.631, 0.718, 7.706], [-10.879, 0.718, 7.706], [-8.005, -1.235, 7.702], [-8.005, 3.81, 7.702], [-5.897, 1.255, 9.059], [-5.897, -3.79, 9.059], [-10.331, -1.828, 9.101], [-3.083, -1.828, 9.101], [-5.81, 3.787, 9.154], [-5.81, -1.258, 9.154], [-0.362, 0.016, 9.394], [-7.61, 0.016, 9.394], [-4.152, -0.022, 9.566], [-11.4, -0.022, 9.566], [-2.184, 0.693, 9.977], [-9.432, 0.693, 9.977], [-7.931, -1.765, 10.498], [-7.928, 3.226, 10.426], [-6.017, 2.516, 10.878], [-5.968, -2.517, 10.84], [-9.694, -2.571, 10.95], [-9.733, 2.518, 11.001], [-4.32, 1.269, 11.203], [-11.588, 1.242, 11.219], [-7.096, 0.764, 11.349], [-7.084, -4.276, 11.309], [-11.366, -1.29, 11.356], [-4.196, -1.26, 11.319], [-2.181, 1.367, 12.765], [-9.558, 1.331, 12.824], [-6.514, 3.351, 12.743], [-6.488, -1.794, 12.722], [-9.224, -1.164, 13.178], [-1.973, -1.153, 12.733], [-3.828, 0.064, 12.942], [-11.067, -0.07, 12.938], [-0.343, 0.106, 13.154], [-7.505, -0.024, 13.204], [-5.577, 0.9, 13.59], [-12.804, 0.654, 13.642], [-11.46, -1.608, 14.337], [-4.08, -1.703, 14.014], [-9.583, -2.582, 14.711], [-9.448, 2.687, 14.485], [-6.077, 2.566, 14.641], [-5.779, -2.577, 14.55], [-7.687, -3.535, 14.819], [-7.958, 1.269, 14.812], [-3.171, 0.618, 14.95], [-10.576, 1.17, 15.67], [-6.786, -0.9, 15.07], [-7.758, 3.855, 14.957], [-15.979, 5.99, 16.92], [-13.656, 4.246, 16.99], [-12.766, 7.084, 17.481], [-11.219, 2.666, 17.21], [-10.409, 5.428, 16.934], [-16.792, 3.144, 17.506], [-7.93, 3.714, 17.066], [-14.48, 1.457, 17.028], [-19.058, 4.854, 16.912], [-17.65, 5.429, 19.341], [-15.158, 3.73, 19.469], [-14.46, 6.528, 19.427], [-12.796, 2.036, 19.377], [-11.988, 4.813, 19.403], [-11.185, 7.631, 19.518], [-9.588, 3.162, 19.396], [-8.743, 5.936, 19.386], [-6.311, 4.306, 19.35], [-16.018, 5.97, 21.724], [-13.602, 4.289, 21.724], [-12.796, 7.091, 21.724], [-11.186, 2.607, 21.724], [-10.38, 5.41, 21.724], [-16.823, 3.168, 21.724], [-7.964, 3.728, 21.724], [-14.407, 1.486, 21.724], [-19.239, 4.849, 21.724], [-17.628, 5.41, 24.054], [-15.212, 3.728, 24.054], [-14.407, 6.531, 24.054], [-12.796, 2.047, 24.054], [-11.991, 4.849, 24.054], [-11.186, 7.652, 24.054], [-9.575, 3.168, 24.054], [-8.769, 5.97, 24.054], [-6.353, 4.289, 24.054]]}, "structure_relaxed_by_DFT": {"cell_angstrom": [[-7.248, 5.045, 0.0], [-7.248, -5.045, 0.0], [0.0, 0.0, 29.554]], "elements": ["O", "O", "O", "O", "O", "O", "Hf", "Hf", "Hf", "Hf", "O", "O", "O", "O", "Hf", "Hf", "Hf", "Hf", "O", "O", "O", "O", "O", "O", "O", "O", "O", "O", "O", "O", "Hf", "Hf", "Hf", "Hf", "O", "O", "O", "O", "Hf", "Hf", "Hf", "Hf", "O", "O", "O", "O", "O", "O", "O", "O", "O", "O", "O", "O", "Hf", "Hf", "Hf", "Hf", "O", "O", "O", "O", "Hf", "Hf", "Hf", "Hf", "O", "O", "O", "O", "O", "O", "Ta", "Ta", "Ta", "Ta", "Ta", "Ta", "Ta", "Ta", "Ta", "Ta", "Ta", "Ta", "Ta", "Ta", "Ta", "Ta", "Ta", "Ta", "Ta", "Ta", "Ta", "Ta", "Ta", "Ta", "Ta", "Ta", "Ta", "Ta", "Ta", "Ta", "Ta", "Ta", "Ta", "Ta", "Ta", "Ta"], "positions_angstrom": [[-2.454, 1.201, 5.5], [-9.702, 1.201, 5.5], [-6.848, 3.395, 5.515], [-6.848, -1.65, 5.515], [-9.609, -1.231, 5.672], [-2.361, -1.231, 5.672], [-4.039, 0.007, 5.947], [-11.287, 0.007, 5.947], [-0.706, -0.073, 5.973], [-7.954, -0.073, 5.973], [-5.944, 0.827, 6.04], [-13.192, 0.827, 6.04], [-11.689, -1.812, 6.796], [-4.441, -1.812, 6.796], [-9.733, -2.536, 7.228], [-9.733, 2.509, 7.228], [-6.286, 2.542, 7.247], [-6.286, -2.503, 7.247], [-8.044, -3.778, 7.596], [-8.044, 1.267, 7.596], [-3.631, 0.718, 7.706], [-10.879, 0.718, 7.706], [-8.005, -1.235, 7.702], [-8.005, 3.81, 7.702], [-5.897, 1.255, 9.059], [-5.897, -3.79, 9.059], [-10.331, -1.828, 9.101], [-3.083, -1.828, 9.101], [-5.81, 3.787, 9.154], [-5.81, -1.258, 9.154], [-0.362, 0.016, 9.394], [-7.61, 0.016, 9.394], [-4.152, -0.022, 9.566], [-11.4, -0.022, 9.566], [-2.184, 0.693, 9.977], [-9.432, 0.693, 9.977], [-7.924, -1.806, 10.439], [-7.934, 3.177, 10.361], [-6.033, 2.503, 10.886], [-5.97, -2.524, 10.858], [-9.693, -2.548, 10.978], [-9.738, 2.524, 11.019], [-4.312, 1.289, 11.19], [-11.589, 1.246, 11.209], [-7.056, 0.686, 11.345], [-7.053, -4.33, 11.278], [-11.378, -1.274, 11.326], [-4.206, -1.246, 11.293], [-2.121, 1.349, 12.709], [-9.578, 1.336, 12.801], [-6.575, 3.281, 12.693], [-6.483, -1.901, 12.734], [-9.187, -1.188, 13.067], [-1.965, -1.167, 12.67], [-3.806, 0.081, 12.926], [-11.053, -0.098, 12.935], [-0.351, 0.105, 13.149], [-7.423, -0.137, 13.245], [-5.572, 0.833, 13.598], [-12.833, 0.522, 13.607], [-11.414, -1.814, 14.068], [-4.097, -1.677, 13.878], [-9.54, -2.603, 14.674], [-9.495, 2.676, 14.427], [-6.031, 2.56, 14.578], [-5.639, -2.711, 14.623], [-7.641, -3.53, 14.778], [-8.03, 1.2, 14.804], [-3.048, 0.541, 14.882], [-11.013, 1.328, 15.427], [-6.756, -1.023, 15.121], [-7.774, 3.821, 14.894], [-15.697, 5.991, 16.882], [-13.381, 4.331, 16.993], [-12.652, 7.205, 17.376], [-11.016, 2.676, 17.168], [-10.412, 5.402, 16.88], [-16.875, 3.204, 17.414], [-7.821, 3.755, 16.991], [-14.467, 1.468, 17.045], [-19.11, 5.0, 16.965], [-17.512, 5.465, 19.281], [-15.043, 3.751, 19.337], [-14.322, 6.536, 19.352], [-12.703, 2.069, 19.312], [-11.878, 4.834, 19.365], [-11.089, 7.665, 19.456], [-9.447, 3.195, 19.369], [-8.653, 5.962, 19.325], [-6.223, 4.357, 19.315], [-15.903, 5.993, 21.588], [-13.487, 4.311, 21.588], [-12.682, 7.114, 21.588], [-11.071, 2.63, 21.588], [-10.266, 5.432, 21.588], [-16.709, 3.19, 21.588], [-7.85, 3.751, 21.588], [-14.293, 1.508, 21.588], [-19.125, 4.872, 21.588], [-17.514, 5.432, 23.918], [-15.098, 3.751, 23.918], [-14.293, 6.553, 23.918], [-12.682, 2.069, 23.918], [-11.877, 4.872, 23.918], [-11.071, 7.674, 23.918], [-9.46, 3.19, 23.918], [-8.655, 5.993, 23.918], [-6.239, 4.311, 23.918]]}, "notes_on_the_results": {"warnings": ["The ceramic's highest atom, from which the height is taken, is one O that stands 0.55 Å higher than the top of the bare face. It needn't have risen alone."]}, "run_times": ["search of a film's placings with PET-MAD (108 atoms): 77 s on 16 vCPUs (AMD EPYC).", "r²SCAN+rVV10 relaxation of a slab, 5 runs (36 to 108 atoms): 35 to 942 s each on 16 vCPUs (AMD EPYC, Intel Xeon).", "r²SCAN+rVV10 levels of a slab (108 atoms): 86 s on 16 vCPUs (AMD EPYC)."]}